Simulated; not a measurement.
{"formula": "Na4BaP2", "space_group": "R-3m", "property": "spin–orbit splittings at the band edges", "method": {"name": "r²SCAN with spin–orbit coupling", "program": "dft", "known_error": "In our tests on 11 semiconductors with no atom heavier than tellurium, r²SCAN's split-off energies were typically 5% under the measured ones (in Carrier and Wei, arXiv:cond-mat/0403409), while its gaps are usually too narrow, and its spin splittings have had only one test against measurement (Sakano et al., arXiv:1205.3005)."}, "notes": ["The bands, and so the gap, were made self-consistent with spin–orbit coupling, with no atom moved.", "The crystal has an inversion, which with time reversal keeps every level twofold, so no band's spins are split.", "Coordinates of k are in the reciprocal axes of the conventional cell.", "The remaining notes are on the crystal's structure and ground state.", "The gap in r²SCAN+rVV10 is typically 20 to 30% too narrow, by our tests."], "values": {"r²SCAN_gap_without_the_coupling_eV": 1.47, "r²SCAN_gap_with_the_coupling_eV": 1.47, "valence_top_at": "near k = (0.05, 0.06, 0.01)", "conduction_bottom_at": "Γ", "valence_spin_splitting_meV": 0, "valence_spin_splitting_coefficient_α_eV_Å": 0, "conduction_spin_splitting_meV": 0, "conduction_spin_splitting_coefficient_α_eV_Å": 0}, "structure": {"cell": {"a": 4.869, "c": 25.548}, "sites": [["Na", "6c", 0, 0, 0.1384], ["Na", "6c", 0, 0, 0.4193], ["Ba", "3a", 0, 0, 0], ["P", "6c", 0, 0, 0.2528]], "relaxed_in": "r²SCAN+rVV10", "starting_structure": "a calculated one, made by putting other elements into a structure from the Materials Project or the Crystallography Open Database and relaxing it with the learned potential PET-OMat"}, "ground_state": {"method": "r²SCAN+rVV10", "program": "dft", "energy_above_hull_meV_per_atom": 19, "magnetic_order": "none"}, "notes_on_the_results": {"notes": ["Without the coupling, neither edge is a threefold level that lies clear of the other bands, so no split-off energy is given."]}, "run_times": {"this_property": ["r²SCAN single point, 2 runs (7 atoms): 6 s (50 k-points) and 9 s (256 k-points) on 4 vCPUs (Intel Xeon).", "r²SCAN single point with band energies, 2 runs (7 atoms, 50 k-points): 6 s (bands at 18 k-points) and 10 s (bands at 56 k-points) on 4 vCPUs (Intel Xeon).", "r²SCAN+SOC single point with band energies (7 atoms, 50 k-points, with a search for the band edges over many further k-points): 7 s on 16 vCPUs (Intel Xeon).", "Together these used 3.9 vCPU-minutes."]}}